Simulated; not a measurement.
{"formula": "MnCo3C", "space_group": "Pm-3m", "property": "optical response and colour of a metal", "method": {"name": "r²SCAN", "program": "dft", "known_error": "In our tests on 21 metals, its reflectance near 633 nm missed the measured one by 4 percentage points in the median, but by 19 to 28 in copper, TiN and AuAl₂, and in an earlier test by 38 in VN."}, "notes": ["The spectrum is that of independent particles, without local fields or spin–orbit coupling. The free electrons' damping isn't calculated, but taken as 0.1 eV. The transitions between bands are smeared by 0.1 eV, and their lifetimes, which would smooth peaks and dips, are left out.", "A reflectance is a flat surface's at normal incidence, and the colour is that of its mirror reflection in daylight. They and ε are means over polarisations. The film is free-standing and has that mean ε, and the sunlight is AM1.5G. The sphere is far smaller than the wavelength, and a value for a range is a mean over photon energy. The dip is the lowest clear local minimum from 390 to 750 nm, and its place is only rough.", "These are the figures of the magnetic order that is given, and can change much with that order. The plasma energy and colour can be far off if the moments are false.", "The lowest plasmon is taken as the first energy at which ε₁ rises through zero with an ε₂ under 2, or under 5 if that zero is sharp. The strongest peak of energy loss can lie far higher. Over 8 eV ε₁ often grazes zero, so the plasmon can be many eV wide, and another zero could have counted. Its energy hasn't been tested against measurement.", "The remaining notes are on the crystal's structure and ground state.", "r²SCAN puts the magnetic metals Cr, Fe and Co too low in energy beside many of their compounds, so one that has been made can seem unstable, most of all where that element is among its competing phases.", "A non-collinear magnetic order, of which none was calculated, may be lower.", "r²SCAN can give a metal moments that are too large, or that the real one lacks, and can choose the wrong order."], "structure": {"cell": {"a": 3.749}, "sites": [["Mn", "1a", 0, 0, 0], ["Co", "3c", 0, 0.5, 0.5], ["C", "1b", 0.5, 0.5, 0.5]], "relaxed_in": "r²SCAN", "starting_structure": "a calculated one from the Alexandria database"}, "values": {"unscreened_plasma_energy_of_free_electrons_eV": 3.5, "lowest_plasmon_eV": 12.6, "interband_onset_eV": null, "reflectance_percent": {"450 nm": 51, "550 nm": 55, "633 nm": 51, "650 nm": 49}, "permittivity_at_633_nm": {"ε1": 11, "ε2": 23}, "dip_in_reflectance": {"wavelength_nm": 680, "reflectance_percent": 48}, "interband_ε2": {"0.5 eV": 19, "0.75 eV": 21, "1 eV": 22, "1.25 eV": 27, "1.5 eV": 27, "2 eV": 24, "3 eV": 15, "5 eV": 7.2}, "colour_CIELAB": {"L*": 78, "a*": -2, "b*": 3, "C*": 3}, "sunlight_absorbed_by_an_opaque_piece_percent": 47, "daylight_through_a_10_nm_film_percent": 20, "absorption_of_a_small_sphere_in_water_um2_per_um3": {"400 to 700 nm": 12, "700 to 1350 nm": 4.5}, "mean_interband_ε2_from_800_to_2500_nm": 24}, "ground_state": {"method": "r²SCAN", "program": "dft", "energy_above_hull_meV_per_atom": 116, "magnetic_order": "ferromagnetic"}, "notes_on_the_results": {"notes": ["The mean ε₁ first rises through zero at 0.60 eV, but with an ε₂ of 26 that is too damped to count as a plasmon. The lowest zero that is sharp, or has little loss, is the plasmon at 12.60 eV.", "Up to 8 eV, the mean ε₂ of the transitions between bands has local peaks of 30 at 1.4 eV, 25 at 2.1 eV and 8.7 at 5.6 eV. It is already over 1 at 0.3 eV, the lowest energy that is looked at, so no onset is given. A clear window, in which it stays under 1 just above the plasmon, is looked for only where the plasmon lies under 5 eV.", "Between 0.5 and 5 eV, a small sphere of it in water absorbs with its most prominent peak at 4.08 eV, where its cross-section for each volume is 54 μm² per μm³ and ε is −1.5 + 7.6i. The sphere's plasmon needs ε₁ near −3.5 and a small ε₂."]}, "run_times": {"this_property": ["r²SCAN single point with independent-particle optics (5 atoms, 13×13×13 k-mesh, 79 bands, k·p interpolation between the k-points, spin-polarised): 2.5 min on 4 vCPUs (Intel Xeon)."]}}